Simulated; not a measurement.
{"formula": "Sc2ZnSe", "space_group": "Cmcm", "property": "optical response and colour of a metal", "method": {"name": "r²SCAN", "program": "dft", "known_error": "In our tests on 21 metals, its reflectance near 633 nm missed the measured one by 4 percentage points in the median, but by 19 to 28 in copper, TiN and AuAl₂, and in an earlier test by 38 in VN."}, "notes": ["The spectrum is that of independent particles, without local fields or spin–orbit coupling. The free electrons' damping isn't calculated, but taken as 0.1 eV. The transitions between bands are smeared by 0.1 eV, and their lifetimes, which would smooth peaks and dips, are left out.", "A reflectance is a flat surface's at normal incidence, and the colour is that of its mirror reflection in daylight. They and ε are means over polarisations. The film is free-standing and has that mean ε, and the sunlight is AM1.5G. The sphere is far smaller than the wavelength, and a value for a range is a mean over photon energy.", "The lowest plasmon is taken as the first energy at which ε₁ rises through zero with an ε₂ under 2, or under 5 if that zero is sharp. The strongest peak of energy loss can lie far higher. Over 8 eV ε₁ often grazes zero, so the plasmon can be many eV wide, and another zero could have counted. Its energy hasn't been tested against measurement."], "structure": {"cell": {"a": 3.811, "b": 21.263, "c": 3.92}, "sites": [["Sc", "4c", 0, 0.0673, 0.25], ["Sc", "4c", 0, 0.3233, 0.25], ["Zn", "4c", 0, 0.4599, 0.25], ["Se", "4c", 0, 0.1929, 0.25]], "relaxed_in": "r²SCAN", "starting_structure": "a calculated one from the Alexandria database"}, "values": {"unscreened_plasma_energy_of_free_electrons_eV": 3.21, "least_unscreened_plasma_energy_over_polarisations_eV": 2.82, "polarisation_of_plasmon_and_onset": "along c", "lowest_plasmon_eV": 15.87, "interband_onset_eV": null, "reflectance_percent": {"450 nm": 30, "550 nm": 38, "633 nm": 48, "650 nm": 50}, "permittivity_at_633_nm": {"ε1": -2.8, "ε2": 8.6}, "interband_ε2": {"0.5 eV": 53, "0.75 eV": 48, "1 eV": 28, "1.25 eV": 19, "1.5 eV": 15, "2 eV": 8.2, "3 eV": 5.8, "5 eV": 6.1}, "plasmonic_quality_−ε1/ε2_at_633_nm": 0.32, "colour_CIELAB": {"L*": 69, "a*": 6, "b*": 12, "C*": 13}, "sunlight_absorbed_by_an_opaque_piece_percent": 47, "daylight_through_a_10_nm_film_percent": 50, "width_of_hyperbolic_range_eV": 0.0, "absorption_of_a_small_sphere_in_water_um2_per_um3": {"400 to 700 nm": 28, "700 to 1350 nm": 8.4}, "mean_interband_ε2_from_800_to_2500_nm": 32}, "ground_state": {"method": "r²SCAN", "program": "dft", "energy_above_hull_meV_per_atom": 18, "magnetic_order": "none"}, "notes_on_the_results": {"notes": ["The free electrons' plasma energy is 3.21 eV (3.4 along a, 2.8 along b and 3.4 along c). The plasmon is given for light polarised along c, where the crystal conducts best. That polarisation's ε₁ first rises through zero at 0.50 eV, but with an ε₂ of 56 that is too damped to count as a plasmon. The lowest zero that is sharp, or has little loss, is the plasmon at 15.87 eV.", "Up to 8 eV, the mean ε₂ of the transitions between bands has local peaks of 7.5 at 4.2 eV and 8.0 at 6.2 eV. For light polarised along c, the ε₂ of the transitions between bands is already over 1 at 0.3 eV, the lowest energy that is looked at, so no onset is given. A clear window, in which it stays under 1 just above the plasmon, is looked for only where the plasmon lies under 5 eV.", "At 633 nm, depending on the polarisation, it reflects 53% along a, 48% along b and 43% along c, a contrast of 10 points.", "Between 0.5 and 5 eV, a small sphere of it in water absorbs with its most prominent peak at 3.00 eV, where its cross-section for each volume is 32 μm² per μm³ and ε is 0.63 + 6.2i for the polarisation that absorbs most. By 5 eV that cross-section has risen further, to 50. The sphere's plasmon needs ε₁ near −3.5 and a small ε₂.", "From 6.01 eV to 7.25 eV, ε₁ is negative for one polarisation and positive for another, and that is the widest of several such stretches. But to count as hyperbolic it has to be larger in size than ε₂ in both, and no such range is 0.05 eV wide. Within that stretch it comes nearest at 6.40 eV, where ε is −2.4 + 7.1i along a, 2.8 + 7.0i along b and −1.8 + 8.2i along c."]}, "run_times": {"this_property": ["r²SCAN single point with independent-particle optics (8 atoms, 432 k-points, 119 bands, k·p interpolation between the k-points): 1.7 min on 4 vCPUs (AMD EPYC)."]}}